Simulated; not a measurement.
{"formula": "Ca3Mg2Pd3", "space_group": "P6_3/mcm", "property": "orbital make-up of the electronic states", "method": {"name": "r²SCAN, with Löwdin's projections of the states", "program": "our DFT code", "known_error": "In our tests on 61 crystals, our DFT code and VASP agreed within 0.05 eV on a centre and 1 point on a share nine times in ten, but another choice of orbitals often changes a share by 10 to 60% of itself, and typically moves a centre by 0.1 eV, or by 0.3 for an early metal's d and 0.7 for a metal's p."}, "notes": ["Our DFT code projects the states on free atoms' orbitals, made orthogonal by Löwdin's method, and our own script averages over energy, so counts and shares are approximate.", "A shell's centre is the mean energy of the middle 80% of its filled states, over all its element's atoms, and its marks are the means around their 10% and 90% points. Its count includes its share of the bonds, so a formally empty shell has one too.", "Energies are from the Fermi level, and states are counted down to −12 eV. A shell may have gaps between its marks, so its centre is a mean and needn't be a level. Weight in a distant band can pull a mark far out, and the centre too.", "Densities of states are of both spins, and are converged to about 5%, except beside narrow peaks and in dips. Those at the Fermi level are averaged over about 0.1 eV, so beside a steep edge they take in its tail.", "The empty d shell of Ca is projected on for the shares, and not for the counts.", "The d shell of Ca is wide enough to take in part of the neighbours' states, so its weight at the Fermi level can be too high."], "caution": "Some of these results are doubtful; see the notes after them.", "structure": {"cell": {"a": 8.408, "c": 5.849}, "sites": [["Ca", "6g", 0.2675, 0, 0.25], ["Mg", "4d", "1/3", "2/3", 0], ["Pd", "6g", 0.5967, 0, 0.25]], "relaxed_in": "r²SCAN", "starting_structure": "a calculated one from the Alexandria database"}, "values": {"filled_shells": {"Pd 4d": {"electrons_per_atom": 9.7, "centre_eV": -2.86, "lower_mark_eV": -3.5, "upper_mark_eV": -2.2}}, "states_at_the_fermi_level_per_eV_per_atom": 0.4, "mean_states_per_eV_per_atom_in_ranges_from_the_fermi_level": {"−1.5 to 0 eV": 0.4, "−0.3 to 0 eV": 0.45, "0 to 0.3 eV": 0.35, "0 to 1.5 eV": 0.52}, "shares_at_the_fermi_level_percent": {"Ca 3d": 36, "Pd 4d": 10, "the rest": 54}, "states_at_the_fermi_level_per_eV_per_atom_of_its_element": {"Ca 3d": 0.39, "Pd 4d": 0.1}}, "ground_state": {"method": "r²SCAN", "program": "our DFT code", "energy_above_hull_meV_per_atom": 54, "magnetic_order": "none"}, "notes_on_the_results": {"notes": ["Within 1.5 eV of the Fermi level the density of states, per eV and atom and averaged over about 0.1 eV, is highest (0.71) at +1.30 eV. Within 1.5 eV of the Fermi level it is lowest (0.32) at the lower end of that range.", "The rest of the states lies in shells that aren't named, such as most elements' outer s, or in no orbital, as between the atoms. At the Fermi level it is so large that the named shells are a poor description. Most metals' empty p shells aren't projected on, so their neighbours' counts and shares take in part of that weight."]}, "run_times": {"this_property": ["Our DFT code, r²SCAN single point with density of states, 2 runs (16 atoms, 150 k-points, 891-point k-mesh for the density of states): 16 to 43 s each on 16 vCPUs.", "Of these, the runs added for the analysis of the shells (methods run: r²SCAN) used 11 vCPU-minutes.", "Of these, the runs added for the analysis of the Fermi level (methods run: r²SCAN) used 4.3 vCPU-minutes.", "A calculation may also rest on runs that weren't added for it."]}}